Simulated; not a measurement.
{"formula": "YSb3O9", "space_group": "P2_1/m", "property": "barrier to an ion's migration", "of": {"ion": "Y", "charge": 3, "mechanism": "vacancy", "path": "the easiest"}, "method": {"name": "HSE06 in a supercell, on paths from nudged elastic bands in the learned potential PET-MAD", "program": "The DFT code, with UPET 0.3.1 and ASE 3.30 for the paths", "known_error": "In our tests on 21 barriers of charged defects in insulators, nearly all of them vacancies, HSE06 missed the measured one by 0.16 eV on average and was too low in 17, where r²SCAN missed by 0.13 eV; none of those had a charge of over 2, for which supercells err more; the highest of those barriers is about 2.7 eV."}, "notes": ["The barrier is the least energy, above the lowest form of one isolated vacancy, at which the hops that were found join into an endless path. The energy to make the vacancy, its binding to other defects, and zero-point motion are left out.", "The supercell has 52 atoms and repeats every 9.1 Å, with the crystal's lattice held. The vacancy is made by removing Y³⁺, against a uniform background charge, so no polaron goes with it. A real vacancy may take a lower charge than that. The lattice is r²SCAN's, and HSE06's own could give another barrier. The potential has no notion of charge, so its own energies may be those of another charge.", "The potential's own figures and the size corrections come from structures that the learned potential PET-MAD relaxed and DFT didn't. The potential was trained on r²SCAN, and has no notion of charge.", "Each energy has its own size correction, for the strain between the defect and its periodic copies, which the potential finds in a cell of 312 atoms. By a sum over point charges, the charge's interaction with its copies makes the barrier too high by about 3.0 eV divided by the static permittivity, which wasn't calculated.", "HSE06 samples the supercell's whole zone with one special k-point.", "Fixed settings of the search for hops, unless a run says otherwise: BFGS relaxes the defect's forms to 0.015 eV/Å or for 150 steps, whichever comes first. Each hop is first relaxed halfway along, in up to 5 of the roomiest ways past the atoms in between. Only hops that may bear on a barrier, and a few more, get a band, by one of those ways. Another way gets one only if its middle lies below that band's top, so a lower way can be missed. A band starts with 5 to 9 images between its ends, and has springs of 1 eV/Å² and the improved tangent. FIRE moves it to 0.3 eV/Å or for 25 steps, and then, with its top image climbing and looser limits for the others, to 0.04 eV/Å or for 80 steps. A band that passes a resting place is split there. A top image that hasn't settled is then moved on its own, by BFGS. A hop is given up if its ends relax to other places, if over 0.12 eV/Å is left on its top image, or if an atom jumps over 2.2 Å between images. In a larger cell BFGS relaxes each form and saddle to 0.01 eV/Å or for 110 steps, with a saddle kept from moving along its unstable mode, or along its band if none is found. It counts as lost there if its fastest atom's distance to one of its 4 nearest neighbours changes by over 0.3 Å. Any band still running 120 minutes into the search is stopped, and so is any relaxation at 180 minutes.", "Fixed settings of the denser bands in PET-MAD: up to 12 hops that still have no saddle, and may decide the easiest path or the barrier that was asked for, get such bands from two starts, and keep the lower. Those have 7 to 35 images between their ends, whatever number the run has set, and springs of 5 eV/Å². FIRE moves them whole for up to 250 steps, and only then do their top images climb, by BFGS. They are given up 220 minutes into the search, and in this potential the search's other two limits on time are 180 minutes longer than usual.", "Fixed settings of DFT's correction of a hop: it takes up to 10 quasi-Newton steps, which start from the potential's force constants and move no atom over 0.2 Å. They end once the next is predicted to change the energy by under 0.02 eV, or 0.06 after the last that is allowed, and that change is added. A saddle whose first forces reach 0.15 eV/Å (rms) is also tested by a step off it, if any step is left. HSE06 takes its own such steps after the semilocal functional's, from that one's geometry and force constants wherever it has settled the cell.", "The values leave out spin–orbit coupling.", "The remaining notes are on the crystal's structure and ground state.", "The gap in r²SCAN is typically 20 to 30% too narrow, by our tests."], "caution": "Some of these results are doubtful; see the notes after them.", "values": {"barrier_eV": 3.78, "path_crosses_the_crystal": "along b", "hops_calculated_in_DFT": [{"between": "two Y sites", "length_Å": 3.87, "saddle_above_the_lowest_form_eV": 3.78}], "neighbours_of_the_moving_ion": {"at_the_limiting_saddle": "3 O at 2.01 to 2.12 Å, 3 more O at 2.53 to 2.72 Å and 4 Sb at 2.98 to 3.44 Å", "nearest_other_atom_there": "O at 3.05 Å", "nearest_O_there_had_they_not_moved": "1.38 to 1.91 Å", "nearest_O_when_it_is_on_its_lattice_site": "8 at 2.30 to 2.49 Å"}, "size_correction_in_the_barrier_eV": -0.41, "by_the_learned_potential_alone": {"barrier_eV": 3.61, "energies_along_the_limiting_hop_without_size_correction_eV": [0.0, 0.61, 1.92, 3.25, 4.03, 3.25, 2.09, 0.67, 0.01], "limiting_hop_bows_by_Å": 0.6}}, "structure": {"cell": {"a": 5.32, "b": 7.409, "c": 8.081, "beta": 93.74}, "sites": [["Y", "2e", 0.0338, 0.25, 0.4347], ["Sb", "2a", 0, 0, 0], ["Sb", "4f", 0.4701, 0.0052, 0.6981], ["O", "2e", 0.1157, 0.25, 0.9844], ["O", "2e", 0.3375, 0.25, 0.6557], ["O", "2e", 0.4099, 0.25, 0.3097], ["O", "4f", 0.1444, 0.5615, 0.7797], ["O", "4f", 0.2632, 0.5408, 0.4719], ["O", "4f", 0.3227, 0.5661, 0.1135]], "relaxed_in": "r²SCAN", "starting_structure": "a guess, made by putting other elements into another crystal's structure, and relaxing or resizing it with learned potentials"}, "ground_state": {"method": "r²SCAN", "program": "dft", "energy_above_hull_meV_per_atom": 0, "magnetic_order": "none"}, "notes_on_the_results": {"notes": ["For comparison, r²SCAN by the DFT code puts the limiting saddle 3.87 eV above the same form of the vacancy, with the same correction for the cell's size, where HSE06 has 3.78.", "On the vacancy as r²SCAN had relaxed it, HSE06 found forces of 0.15 eV/Å (rms), and took 1 step, which moved atoms by up to 0.04 Å. On the saddle as r²SCAN had relaxed it, HSE06 found forces of 0.16 eV/Å (rms), and took 1 step, which moved atoms by up to 0.04 Å.", "The potential's own barrier is rough, as any over 3 eV is, since a potential learns few cells that are so squeezed.", "In the supercell the potential has 4.03 eV for the saddle that limits its own easiest path, and on the same structures, with no atom moved, a second potential, PET-OMat, has 3.86 eV.", "The search follows a limited number of forms and hops, and can miss a lower path. Of 3 candidate hops, 1 was followed to a saddle.", "The remaining notes are on the crystal's structure and ground state.", "Learned potentials relaxed some other structures of this formula and put them higher, and DFT didn't calculate them, so one may still be lower."]}, "run_times": {"this_property": ["HSE06 single point, 6 runs: from 15 s (26 atoms, 16 k-points) to 27 s (51 atoms, 1 k-point, charged cell) on 16 vCPUs, summing to 2.1 min.", "r²SCAN single point, 9 runs: from 9 s to 13 s (both of those: 51 atoms, 1 k-point, charged cell) on 4 vCPUs, summing to 98 s.", "The learned potential PET-MAD, relaxations and nudged elastic bands for a vacancy's hops, then single points of the smaller cell in PET-OMat (51 atoms, at least 1 path, minima and saddles relaxed again with 311 atoms): 2.4 min on 16 vCPUs (Intel Xeon).", "The learned potential PET-MAD, finite-difference Hessian to precondition DFT's steps, 2 runs (51 atoms): 55 s each on 4 vCPUs (AMD EPYC).", "Together these used 87 vCPU-minutes."]}}